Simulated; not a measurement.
{"formula": "Cs2LiPa2Se6", "space_group": "C2/m", "property": "refractive index and optical absorption", "method": {"name": "r²SCAN+rVV10 by independent particles, moved to HSE06's gap, without excitons, local fields, phonons or spin–orbit coupling", "program": "dft", "known_error": "We have no test on magnets, and in our tests on 54 other crystals with direct gaps over 1.2 eV, it missed the refractive index measured below the gap by 3% on average."}, "notes": ["Spin–orbit coupling, which is left out, splits a partly filled f shell, and may change the gap and this spectrum markedly.", "The onsets share the error of HSE06's gap. We have no test on such magnets, and in our tests on four magnetic dioxides of actinides HSE06 missed the measured gap by 0.3 eV on average.", "Coordinates of k are in the reciprocal axes of the conventional cell.", "The remaining notes are on the crystal's structure and ground state.", "Few compounds of Pa have been made, so a missing competing phase is likelier than usual.", "A partly filled 5f shell has several states in r²SCAN, and a calculation can end in one that is up to 0.1 eV per atom above the lowest, with another gap and another ranking of the magnetic orders.", "r²SCAN puts the filled 5f levels of protactinium too high and the empty ones too low, so the real gap may be much wider than r²SCAN's.", "The ground state's two gaps alone don't show whether spin–orbit coupling has inverted the bands.", "With spin–orbit coupling a gap in r²SCAN+rVV10 is usually too narrow, unless the bands are inverted, so it needn't be nearer the real one than the gap without.", "r²SCAN+rVV10 can choose the wrong magnetic order, or give one to a crystal that really has none."], "caution": "Some of these results are doubtful; see the notes after them.", "structure": {"cell": {"a": 7.233, "b": 12.336, "c": 8.721, "beta": 104.4}, "sites": [["Cs", "4g", 0, 0.1627, 0], ["Li", "2c", 0, 0, 0.5], ["Pa", "4h", 0, 0.3367, 0.5], ["Se", "4i", 0.2901, 0, 0.311], ["Se", "8j", 0.229, 0.173, 0.6807]], "relaxed_in": "r²SCAN+rVV10", "starting_structure": "a calculated one from the Alexandria database"}, "values": {"refractive_index_at_long_wavelengths": 2.47, "electronic_permittivity": 6.09, "refractive_index_at_589_nm": 2.35, "refractive_index_at_589_nm_by_polarisation": {"along b": 2.13, "nearly perpendicular to the ab plane": 2.34, "at 5° from a": 2.57}, "birefringence_at_long_wavelengths": 0.619, "birefringence_at_589_nm": 0.437, "abbe_number": null, "onset_of_direct_absorption_at_1_per_μm_eV": 1.07, "onset_above_band_gap_eV": 0.04, "onset_of_direct_absorption_at_10_per_μm_eV": 1.07, "direct_absorption_at_589_nm_per_μm": 0.53, "efficiency_of_an_ideal_solar_cell_0.5_μm_thick_by_direct_absorption_percent": 23.0}, "ground_state": {"method": "r²SCAN+rVV10", "program": "dft", "energy_above_hull_meV_per_atom": 49, "magnetic_order": "ferromagnetic", "kind_of_order_is_decided_in_this_method": false}, "notes_on_the_results": {"notes": ["Every transition is moved up by 0.62 eV, which makes the least direct gap 1.07 eV, as in HSE06. The band gap in HSE06 is 1.02 eV, and without phonons nothing is absorbed between the two.", "The transition across r²SCAN+rVV10's least direct gap, at a point near k = (0.07, 0.5, −0.11), is weak: its Kane energy 2|p|²/m is 0.07 eV, as a mean over polarisations. No transition at that point up to 3.0 eV higher has a mean Kane energy of 1 eV. But absorption is strong just above that gap, so the transition across the least direct gap doesn't describe the edge.", "Some polarisation reaches 1 per μm at 1.07 eV, but from 2.57 to 2.79 eV none does, and only at 2.86 eV do they all. The first polarisation lies along b and the last at 6° from c, 90° apart. In between, the strongest absorption falls back to 0.25 per μm, at 2.71 eV.", "Up to 8 eV, the mean ε₂, smoothed by 0.1 eV, has peaks of 4.6 at 3.5 eV and 5.1 at 4.8 eV.", "Light of 589 nm lies above the direct gap, so the index there is the real part of a complex one, which we haven't tested and which can change fast with the wavelength. The mean index rises by 0.3146 from 656 to 486 nm, for an Abbe number of 4.3, which doesn't count, since the crystal absorbs at or near those wavelengths.", "Sunlight (AM1.5G) offers 46.9 mA/cm² above the band gap of 1.02 eV, of which a film 500 nm thick on a mirror, with no reflection at its front, absorbs 34.5. With only the radiative loss of a perfect absorber with that gap, a film's efficiency would be 23.0%. That is as uncertain as the absorption near the edge.", "The shift exceeds the gap that it corrects, so the strength of the absorption near the edge is uncertain. Where that absorption is strong, the index is uncertain too, even at long wavelengths. In a magnet one shift for all transitions is crude, and those within an ion's own shell, which colour many such crystals, are missing. With Pa, spin–orbit coupling could lower the edge by anything from almost nothing to about 1.2 eV, and no value from this spectrum is corrected for that. If p, d or f levels of Pa form a band edge, spin–orbit coupling mixes them, which can brighten a weak or forbidden transition, though not one that parity forbids, and can shrink the spread between polarisations. r²SCAN+rVV10 misplaces the f levels of Pa, so the transitions from or to them are unreliable.", "A weaker band lies below the main absorption, and the onset at 1 per μm may be either's.", "The remaining notes are on the crystal's structure and ground state.", "The ground state's moments on protactinium are the spins alone, without the orbital moments that spin–orbit coupling brings. The real moments on protactinium, and their order, may be quite different, or they may vanish.", "The magnetic order is undecided, since the lowest states are too close to rank with confidence."]}, "run_times": {"this_property": ["HSE06 single point with band energies, 2 runs (11 atoms, 3×3×3 k-mesh, bands at 7 k-points, spin-polarised): 7.4 to 10 min each on 16 vCPUs (Intel Xeon).", "PBEsol+U single point, 2 runs (11 atoms, 8 k-points, spin-polarised): 35 to 61 s each on 4 vCPUs (Intel Xeon).", "PBEsol+U search for the lowest filling of the orbitals (11 atoms, 8 k-points, spin-polarised, light settings): 78 s on 4 vCPUs (Intel Xeon).", "r²SCAN+rVV10 single point with independent-particle optics, 2 runs (11 atoms, 100 k-points, spin-polarised): 82 s (1 k-point for the optics, 40 empty bands) and 11 min (89 empty bands, k·p interpolation between the k-points) on 16 vCPUs (Intel Xeon).", "Together these used 8.2 vCPU-hours."]}}